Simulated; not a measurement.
{"formula": "Cs5TlF6", "space_group": "C2/m", "property": "electric field gradients and quadrupole couplings", "method": {"name": "r²SCAN", "program": "dft", "known_error": "In our tests on 74 crystals, 83 quadrupole couplings of various elements lay typically 10% from the measured ones, and within 25% four times in five, though small ones can be far off."}, "notes": ["The gradients are for atoms at rest. Vzz is the tensor's principal value of largest size. A coupling is the size of eQVzz/h, for the isotope's tabulated quadrupole moment Q (Stone, IAEA, INDC(NDS)-0833, 2021). A site's number counts its element's sites in the structure's order.", "Spin–orbit coupling is left out, which can move the gradients at and beside Tl. In our tests it moved some heavy elements' by next to nothing, and Bi's in Bi₂Se₃ by over half.", "We haven't compared a gradient at Tl with measurement, so the known error doesn't cover it.", "The remaining notes are on the crystal's structure and ground state.", "Without spin–orbit coupling, the gap in r²SCAN of a halide of Tl or Pb is typically about 10% too narrow.", "With spin–orbit coupling a gap in r²SCAN is usually too narrow, so it needn't be nearer the real one than the gap without."], "values": {"sites": {"Cs1": {"Vzz_1e21_V_per_m2": -6.34, "asymmetry": 0.52, "Vzz_axis": "at 43° to its shortest bond (to F)", "isotope": "133Cs", "quadrupole_coupling_size_MHz": 0.526, "highest_NQR_line_MHz": 0.109}, "Cs2": {"Vzz_1e21_V_per_m2": -3.64, "asymmetry": 0.49, "Vzz_axis": "at 25° to its shortest bond (to F)", "isotope": "133Cs", "quadrupole_coupling_size_MHz": 0.302, "highest_NQR_line_MHz": 0.063}, "Cs3": {"Vzz_1e21_V_per_m2": 3.64, "asymmetry": 0.01, "Vzz_axis": "at 56° to its shortest bond (to F)", "isotope": "133Cs", "quadrupole_coupling_size_MHz": 0.302, "highest_NQR_line_MHz": 0.065}, "Tl": {"Vzz_1e21_V_per_m2": -0.46, "asymmetry": 0.11}, "F1": {"Vzz_1e21_V_per_m2": 1.6, "asymmetry": 0.09}, "F2": {"Vzz_1e21_V_per_m2": 1.61, "asymmetry": 0.04}}}, "structure": {"cell": {"a": 7.276, "b": 12.599, "c": 7.264, "beta": 109.51}, "sites": [["Cs", "2a", 0, 0, 0], ["Cs", "4g", 0, 0.3336, 0], ["Cs", "4h", 0, 0.1668, 0.5], ["Tl", "2d", 0, 0.5, 0.5], ["F", "4i", 0.2625, 0, 0.7431], ["F", "8j", 0.2403, 0.3407, 0.743]], "relaxed_in": "r²SCAN", "starting_structure": "a calculated one from the Alexandria database"}, "ground_state": {"method": "r²SCAN", "program": "dft", "energy_above_hull_meV_per_atom": 19, "magnetic_order": "none"}, "run_times": {"this_property": ["r²SCAN single point with electric field gradients (12 atoms, 5×5×5 k-mesh): 22 s on 4 vCPUs (Intel Xeon)."]}}